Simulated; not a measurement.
{"step": "Ru(Me-amd)2(CO)2* → Ru(CH3NC(CH3)NCH2)(Me-amd)(CO)2* + H*", "abbreviations": {"Me-amd": "N,N'-dimethylacetamidinate, C4H9N2"}, "face": "Ru(10-15)", "about": "Part of a network of reactions for the thermal atomic layer deposition of Ru on itself. The slab was cut from the crystal at rev-vdW-DF2's lattice (a = 2.711, c = 4.276 Å), and is 7.2 Å thick, with its lowest 50% of atoms held. It has narrow (0001) terraces, between steps of both close-packed sorts. In rev-vdW-DF2's tests of this slab with Cl, CO and an adatom, a finer k-mesh than the energies' moved an energy of adsorption by up to 0.01 eV (0.6%), a wider cell (where the site was the same) by 0.01 eV (0.6%), and more held layers by 0.13 eV (7.0%), where the percentages are of those energies' mean size.", "method": "Plane-wave PAW DFT in our DFT code. rev-vdW-DF2 made the structures and vibrations, from starts that learned potentials proposed, and r²SCAN+rVV10, optB88-vdW and RPBE are single points on those structures. optB88-vdW is close kin to rev-vdW-DF2, so their agreement shows little, and RPBE has no dispersion, so it binds large fragments too weakly. A star marks what is adsorbed. Each fragment is alone in its cell on a clean face, where a film that grows is crowded and rough. Energies are electronic, with no zero-point energy unless they say so. The slab is Ru100, with its lowest 50 atoms held, in a cell of 1.69 nm² by 25 Å, with a dipole correction. Its k-mesh is 2×2 shifted for structures and 2×2 shifted for energies, which are extrapolated from a Gaussian smearing of 0.2 eV. Each energy had a search for lower electronic states. rev-vdW-DF2's also tested for a magnet, and the other methods have spin only where it found one. Wavenumbers are with the slab held still, so by the reduced mass the stretch of a bond to one of its atoms is too low, by up to about half where that atom is much the lighter. Reactants and products are each at their lowest found, and apart, from runs that aren't among those timed here. For a metal complex that any cycle doses, a whole silane, H2, O2, O3 and N2O, that is only among the forms in which it lands from the gas. Free molecules and solids were relaxed in rev-vdW-DF2 too, in cells and meshes of their own, and each method has one cutoff for them and the slab. Atoms count as bonded within 1.22 times the sum of their covalent radii plus 0.1 Å, and hollows of different stacking aren't told apart.", "search": "The learned potential PET-MAD began 18 scans and 40 guesses with the bonds half made, and refined the lowest, which it also tried at 24 other places. Another learned potential climbed from 32 copies of the lowest tops. DFT tried 3 of the lowest paths, and a lower one may exist. Moves between sites and conformers are taken to be faster than the step. One calculator jumped between all these structures, which is the likely cause of any warning on its trajectory's energy.", "known_errors": ["Against 15 barriers of small molecules on Ru, Rh, Ir and NiAl, derived from measurements (three are those of functionals that match molecular beams, one of them RPBE), the mean absolute error was 0.41 eV (46% of the mean size) in rev-vdW-DF2, 0.50 (55%) in r²SCAN+rVV10, 0.35 (39%) in optB88-vdW and 0.16 (18%) in RPBE. On average rev-vdW-DF2 put the 7 from the gas 0.56 eV (77%) too low, the 5 splittings on the surface 0.29 eV (31%) too low and the 3 recombinations 0.28 eV (22%) too high. In rev-vdW-DF2, 29 differences between them of over 0.2 eV (0.87 on average) were 58% off, and 86% had the right sign. So rev-vdW-DF2 missed our pass mark (0.2 eV and 25%, with differences under 50% off and 85% right in sign). RPBE met it. Trends between faces are barely tested. No measured case had a halogen, a precursor or a large ligand, or was on Mo or a silicide.", "In all 26 whole reactions that were checked against tabulated enthalpies (of metal halides, carbonyls and RuO₄), all four methods put the way from the gaseous precursor to the film too far uphill, by a mean 1.6 to 1.9 eV a molecule (47% to 57% of the mean size). Their spread doesn't show this error, and how it's shared among the steps is unknown.", "A random 162 steps were searched again on PET-MAD alone, about three times as hard and from another seed. In rev-vdW-DF2 its top was over 0.1 eV lower (about 14% of a typical barrier) in 24, and that much higher in 11. Only 10 of the lower ones were converged saddles that lead to the products, and those were at most 0.5 eV lower.", "As a test of the program alone, VASP made r²SCAN+rVV10 single points on the same structures for 1099 steps of smaller fragments without spin. Its barriers differed from our DFT code's by a mean 0.004 eV (0.6% of their mean size), and by at most 0.03."], "outcome": "The top is a saddle that was converged on DFT's forces, with a negative curvature along its mode. DFT relaxations from its two sides gave the structures before and after it. Those could stop at 0.05 eV/Å, so either may be a shelf and no true minimum. It's the highest point of a path of several stages, not all of which DFT followed.", "top_above_the_reactants_eV": {"rev-vdW-DF2": 0.73, "r²SCAN+rVV10": 0.82, "optB88-vdW": 0.87, "RPBE": 0.93, "range": "0.20 eV, 24% of their mean size (0.14 eV without RPBE)"}, "top_above_the_free_molecule_eV": {"rev-vdW-DF2": -4.94, "r²SCAN+rVV10": -5.62, "optB88-vdW": -4.67, "RPBE": -0.96, "range": "4.66 eV, 115% of their mean size (0.95 eV without RPBE)", "signs": "agree"}, "reaction_energy_eV": {"rev-vdW-DF2": -0.29, "r²SCAN+rVV10": -0.34, "optB88-vdW": -0.24, "RPBE": -0.15, "range": "0.19 eV, 75% of their mean size (0.10 eV without RPBE)", "signs": "agree"}, "rates": {"about": "By transition-state theory, at kT/h over the highest in free energy of the top and the two sides, with no tunnelling, diffusion or count of equivalent paths. Where two fragments meet, a constant is per site, and is to be multiplied by both coverages. The adsorbate's atoms vibrate harmonically on a rigid slab, with imaginary modes and those under 50 cm⁻¹ raised to that, which understates the entropy of what is loosely bound.", "°C": [200, 300, 400], "forward": {"rev-vdW-DF2_zero_point_change_to_the_top_eV": -0.2, "rev-vdW-DF2_prefactor_over_the_top_at_300_°C_per_s": "1.2e+13", "log10_rate_constant_per_s": {"rev-vdW-DF2": [7.2, 8.3, 9.1], "r²SCAN+rVV10": [6.3, 7.6, 8.5], "optB88-vdW": [5.8, 7.1, 8.1], "RPBE": [5.2, 6.6, 7.7], "range": [2.0, 1.7, 1.4], "range_without_RPBE": [1.4, 1.2, 1.0]}}, "backward": {"rev-vdW-DF2_zero_point_change_to_the_top_eV": -0.03, "rev-vdW-DF2_prefactor_over_the_top_at_300_°C_per_s": "1.7e+12", "log10_rate_constant_per_s": {"rev-vdW-DF2": [1.6, 3.5, 4.8], "r²SCAN+rVV10": [0.2, 2.3, 3.8], "optB88-vdW": [0.6, 2.7, 4.1], "RPBE": [1.0, 3.0, 4.4], "range": [1.4, 1.2, 1.0], "range_without_RPBE": [1.4, 1.2, 1.0]}}, "from_the_gas": {"about": "Of an ideal gas that is trapped at every collision, and then either leaves or takes this step, on 15 sites a nm².", "collisions_per_site_and_s_at_10_Pa": [4500.0, 4100.0, 3700.0], "log10_chance_per_collision": {"rev-vdW-DF2": [0.0, 0.0, 0.0], "r²SCAN+rVV10": [0.0, 0.0, 0.0], "optB88-vdW": [0.0, 0.0, 0.0], "RPBE": [-0.2, -1.8, -3.2], "range": [0.2, 1.8, 3.2], "range_without_RPBE": [0.0, 0.0, 0.0]}}}, "in_rev-vdW-DF2": {"apart": {"Ru(Me-amd)2(CO)2*": "Ru to 2 Ru; N to 1 Ru (×3); C to 1 Ru (×3); N to 2 Ru; O to 1 Ru", "Ru(CH3NC(CH3)NCH2)(Me-amd)(CO)2*": "Ru to 5 Ru; C to 1 Ru (×2); N to 2 Ru (×2); C to 2 Ru; O to 1 Ru", "H*": "H to 2 Ru"}, "along_the_path": {"before": {"eV_against_the_top_on_the_structures_mesh": -0.7, "parting_C17–H19_Å": 1.11, "bonded": "Ru to 2 Ru; N to 1 Ru (×3); C to 1 Ru (×2); N to 2 Ru; C to 2 Ru; O to 1 Ru"}, "top": {"eV_against_the_top_on_the_structures_mesh": 0.0, "parting_C17–H19_Å": 1.58, "bonded": "Ru to 2 Ru; N to 1 Ru (×3); C to 1 Ru (×3); H to 1 Ru; N to 2 Ru; C to 2 Ru; O to 1 Ru"}, "after": {"eV_against_the_top_on_the_structures_mesh": -0.67, "parting_C17–H19_Å": 2.6, "bonded": "Ru to 2 Ru; N to 1 Ru (×3); C to 1 Ru (×3); H to 3 Ru; N to 2 Ru; C to 3 Ru; O to 1 Ru"}}, "at_the_top": {"bonds_to_the_slab_Å": {"Ru1–Ru(s)": [2.85, 2.91], "N6–Ru(s)": [2.08], "C7–Ru(s)": [2.13], "N12–Ru(s)": [2.02], "C17–Ru(s)": [2.33], "H19–Ru(s)": [1.67], "N21–Ru(s)": [2.15], "C22–Ru(s)": [2.18], "N27–Ru(s)": [2.06, 2.18], "C32–Ru(s)": [2.05, 2.19], "O33–Ru(s)": [2.17]}, "own_bonds_Å": {"Ru1–N6": 2.09, "C2–N6": 1.46, "N6–C7": 1.41, "C7–C8": 1.5, "Ru1–N12": 2.3, "C7–N12": 1.45, "N12–C13": 1.47, "Ru1–N21": 2.25, "C17–N21": 1.44, "N21–C22": 1.45, "C22–C23": 1.51, "C22–N27": 1.38, "N27–C28": 1.47, "Ru1–C32": 2.07, "C32–O33": 1.28, "Ru1–C34": 1.85, "C34–O35": 1.17}, "bader_charge_e": -1.37, "bader_charges_e": {"Ru1": 0.84, "C2": 0.33, "N6": -1.0, "C7": 0.55, "C8": 0.03, "N12": -0.99, "C13": 0.32, "C17": 0.19, "N21": -0.96, "C22": 0.62, "C23": 0.03, "N27": -1.04, "C28": 0.32, "C32": 0.36, "O33": -1.07, "C34": 0.9, "O35": -1.13}, "work_function_eV": {"clean": 4.87, "with_it": 4.06}, "d_band_centre_of_the_bonded_atoms_when_clean_eV": -1.42, "largest_move_of_a_slab_atom_Å": 0.16, "wavenumbers_cm-1": "950i 57 71 85 93 102 107 114 127 130 148 157 162 168 179 184 217 220 225 232 244 257 264 274 292 311 316 322 328 336 349 360 372 436 452 459 473 487 498 501 521 530 567 576 591 626 731 732 792 874 911 987 1002 1004 1014 1048 1073 1076 1082 1091 1094 1095 1116 1122 1148 1189 1190 1266 1284 1315 1352 1354 1383 1384 1390 1396 1411 1414 1416 1423 1427 1432 1434 1440 1442 1459 1846 1923 2851 2885 2903 2914 2922 2924 2944 2972 2974 2991 3001 3001 3015 3020 3025 3035 3062", "structure_Å": "Ru1 0.00 0.00 1.42; C2 -0.33 2.92 2.50; H3 0.13 3.92 2.58; H4 -0.54 2.54 3.51; H5 -1.29 3.01 1.96; N6 0.53 2.00 1.76; C7 1.89 1.82 2.06; C8 2.61 2.66 3.08; H9 2.38 3.72 2.94; H10 3.70 2.55 2.96; H11 2.34 2.38 4.11; N12 2.20 0.41 1.95; C13 2.82 -0.24 3.12; H14 2.88 -1.32 2.93; H15 3.84 0.14 3.29; H16 2.22 -0.07 4.03; C17 1.22 -2.98 1.24; H18 2.07 -2.33 0.96; H19 1.10 -4.49 0.78; H20 1.44 -3.46 2.20; N21 -0.02 -2.24 1.22; C22 -1.08 -3.05 1.79; C23 -0.78 -3.87 3.02; H24 -1.68 -4.38 3.37; H25 -0.41 -3.22 3.83; H26 -0.03 -4.65 2.83; N27 -2.38 -2.66 1.53; C28 -3.47 -2.96 2.47; H29 -4.40 -2.60 2.02; H30 -3.58 -4.04 2.65; H31 -3.30 -2.43 3.42; C32 -2.02 0.21 1.04; O33 -3.00 0.69 1.70; C34 -0.53 -0.25 3.17; O35 -0.95 -0.46 4.23; Ru(s) -0.33 -1.71 -0.84; Ru(s) -1.60 0.79 -0.88; Ru(s) 1.62 2.59 0.09; Ru(s) 2.90 0.13 0.08; Ru(s) 0.95 -4.02 -0.82; Ru(s) -1.70 -3.89 -0.13; Ru(s) -2.85 -1.47 -0.09; Ru(s) -4.18 0.94 -0.10"}}, "notes": ["Ru(Me-amd)2(CO)2* is taken as it lands from the gas, with no full bond from its Ru to the slab. A form with one may be much lower, and may be the one in which it lands on another face.", "Whatever has over nine atoms other than H is in a wider cell than the rest. Each energy is taken against its own cell's clean slab."], "run_times": ["a search for a fragment's poses with the learned potential PET-MAD (135 atoms): 2,408 s on 16 vCPUs (AMD EPYC).", "a search for a step's saddles with the learned potential PET-MAD (135 atoms): 2,768 s on 16 vCPUs (Intel Xeon).", "rev-vdW-DF2 search for a saddle and its ends in our DFT code, with the learned potential PET-MAD choosing the steps (135 atoms): 2,388 s on 16 vCPUs (Intel Xeon).", "rev-vdW-DF2 relaxation of a slab in our DFT code (100 atoms): 60 s on 16 vCPUs (AMD EPYC).", "rev-vdW-DF2 single point on a slab in our DFT code, with a search for lower electronic states, 3 runs (100 to 135 atoms): 44 to 782 s each on 16 vCPUs (AMD EPYC).", "r²SCAN+rVV10 single point on a slab in our DFT code, with a search for lower electronic states, 2 runs (100 to 135 atoms): 226 to 372 s each on 16 vCPUs (AMD EPYC).", "optB88-vdW single point on a slab in our DFT code, with a search for lower electronic states, 2 runs (100 to 135 atoms): 54 to 154 s each on 16 vCPUs (AMD EPYC, Intel Xeon).", "RPBE single point on a slab in our DFT code, with a search for lower electronic states, 2 runs (100 to 135 atoms): 59 to 63 s each on 16 vCPUs (AMD EPYC, Intel Xeon).", "searches for saddles and their ends with a learned potential, and not DFT (135 atoms): 45 s on one shared H100.", "rev-vdW-DF2 force constants of an adsorbate by finite differences in our DFT code, 6 runs (135 atoms): 1,072 to 2,821 s each on 16 vCPUs (AMD EPYC, Intel Xeon)."]}